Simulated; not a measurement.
{"formula": "La2Zn3Al", "space_group": "Fmmm", "property": "magnetic ground state among collinear orders", "method": {"name": "r²SCAN", "program": "dft", "known_error": "On metals with no moment on V to Ni or in an f shell in our tests, it told rightly whether a magnet has a net moment or is an antiferromagnet in 4 of 7, gave moments to 7 of 18 that have no magnetic order, and made weak magnets' moments several times too large. Its competing phases and elements may have used any of our builds. Put on one zero, their energies agreed within 0.13 meV per atom in nine of ten, but about one magnetic run in fifty ended in another state."}, "notes": ["The moments are spins alone, and a site's is that within a sphere whose radius is about 0.4 of its atom's shortest bond.", "A label such as La1 counts that element's sites, in the structure's order.", "The polarisation is averaged over about 0.1 eV."], "caution": "Some of these results are doubtful; see the notes after them.", "structure": {"cell": {"a": 7.808, "b": 9.177, "c": 15.837}, "sites": [["La", "8f", 0.25, 0.25, 0.25], ["La", "8g", 0.2349, 0, 0], ["Zn", "8i", 0, 0, 0.1682], ["Zn", "16m", 0, 0.2455, 0.4173], ["Al", "8i", 0, 0, 0.336]], "relaxed_in": "r²SCAN", "starting_structure": "a calculated one from the Alexandria database"}, "values": {"magnetic_order": "ferromagnetic", "kind_of_order_is_decided_in_this_method": false, "net_moment_μB_per_formula_unit": 0.53, "magnetisation_T": 0.044, "site_moments_μB": {"La1": 0.08, "La2": 0.08}, "spin_polarisation_at_fermi_level_percent": 6, "list_of_orders": [{"order": "parallel spins", "energy_meV_per_magnetic_atom": 0}, {"order": "no moments", "energy_meV_per_magnetic_atom": 2.6}]}, "ground_state": {"method": "r²SCAN", "program": "dft", "energy_above_hull_meV_per_atom": 36}, "notes_on_the_results": {"notes": ["By their coarse meshes of k-points, the list's energies can be several meV off.", "Another structure of this formula, one from our own calculations in space group Cm, lies 33 meV per atom below the crystal.", "The magnetic order is undecided, since the lowest states are too close to rank with confidence. One of them has no moments, and the values are for another. DFT often gives a metal weak moments that the real one lacks, so this one's may not be real.", "This is the lowest state found from seven collinear starts. The list's distances and energies, per La, are from rougher runs with fewer k-points, on the structure relaxed from parallel spins. With the two compared states relaxed and with the full k-points, the best other state lies 1.7 meV per La higher."]}}